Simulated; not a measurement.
{"formula": "Y3CSb", "space_group": "Cmmm", "property": "relaxed structure and formation energy", "method": {"name": "r²SCAN", "program": "dft", "known_error": "On compounds other than oxides and halides in our tests, it missed measured formation enthalpies by 0.06 eV per atom and volumes by 1.6% on average. Its competing phases and elements may have used any of our builds. Put on one zero, their energies agreed within 0.13 meV per atom in nine of ten, but about one magnetic run in fifty ended in another state."}, "notes": ["A learned potential took the relaxation's first steps, and DFT finished it. No distortion of lower symmetry was looked for, except any that an order of spins or orbitals brings, so the crystal may be unstable against one.", "The values with spin–orbit coupling rest on a further run, with no atom moved. All the others leave it out.", "The hull is built from a list of measured and predicted phases of these elements, in the same method. Most of those were relaxed by a learned potential and then loosely by DFT, which in a few left the potential's cell as it was.", "In our tests the cohesive energies of 22 transition metals missed by 0.4 eV per atom on average, and a compound carries its elements' errors in proportion.", "The states at the Fermi level are averaged over about 0.1 eV.", "A label such as Y1 counts that element's sites, in the structure's order.", "The formation energy is relative to hcp Y (ferromagnetic in r²SCAN, unlike the real metal; the moments lower that metal by about 40 meV per Y atom), graphite and rhombohedral Sb."], "values": {"formation_energy_eV_per_atom": -0.791, "energy_above_hull_meV_per_atom": 43, "cohesive_energy_eV_per_atom": 5.29, "band_gap_eV": 0.0, "states_at_fermi_level_per_eV_per_atom": 0.46, "unenhanced_sommerfeld_coefficient_mJ_per_K2_per_mol_of_atoms": 1.09, "density_g_per_cm3": 5.62, "volume_Å3_per_atom": 23.67, "magnetic_order": "none", "formation_energy_with_spin_orbit_eV_per_atom": -0.79, "band_gap_with_spin_orbit_eV": 0.0, "states_at_fermi_level_with_spin_orbit_per_eV_per_atom": 0.46, "dimensions_of_bonding": 3, "is_polar": false, "nearest_neighbours_Å": {"Y–C": 2.42, "Y–Sb": 3.34}, "neighbours": {"Y1": "2 C at 2.46 Å (180° apart), 4 Sb at 3.36 Å and 8 Y (2 at 3.38, 4 at 3.42 and 2 at 3.63 Å)", "Y2": "2 C at 2.46 Å (97° apart), 8 Y at 3.26 to 3.63 Å and 4 Sb at 3.60 Å", "Y3": "2 C at 2.42 Å (178° apart), 3 Sb (1 at 3.34 and 2 at 3.38 Å) and 8 Y (4 at 3.42 and 4 at 3.48 Å)", "C": "6 Y (2 at 2.42 and 4 at 2.46 Å) [CY₆ octahedron, angles 83 to 95°]", "Sb": "11 Y at 3.34 to 3.60 Å"}, "lowest_mixture_of_other_formulas": [{"formula": "Y2C", "space_group": "R-3m", "share_of_atoms": 0.6, "formation_energy_eV_per_atom": -0.418, "structure_is_from": "the Materials Project"}, {"formula": "YSb", "space_group": "Fm-3m", "share_of_atoms": 0.4, "formation_energy_eV_per_atom": -1.399, "structure_is_from": "the Materials Project"}], "energy_above_that_mixture_meV_per_atom": 20}, "structure": {"cell": {"a": 6.758, "b": 14.503, "c": 4.829}, "sites": [["Y", "4e", 0.25, 0.25, 0], ["Y", "4g", 0.2415, 0, 0], ["Y", "4j", 0, 0.1306, 0.5], ["C", "4i", 0, 0.1269, 0], ["Sb", "4j", 0, 0.3607, 0.5]], "relaxed_in": "r²SCAN", "before_relaxation": {"source": "a calculated one from the Open Quantum Materials Database", "space_group": "Cmmm", "cell": {"a": 6.764, "b": 14.485, "c": 4.843}, "sites": [["Y", "4e", 0.25, 0.25, 0], ["Y", "4g", 0.2425, 0, 0], ["Y", "4j", 0, 0.131, 0.5], ["C", "4i", 0, 0.1264, 0], ["Sb", "4j", 0, 0.3625, 0.5]]}}, "notes_on_the_results": {"notes": ["The crystal lies 43 meV per atom above another structure of this formula, one from OQMD in space group Cmcm. That structure has a formation energy of −0.834 eV per atom and 23.7 Å³ per atom, and is listed with 10 atoms in its primitive cell. On its own mesh of k-points, that structure's gap is zero in r²SCAN (a full calculation may find another magnetic order, and a gap that differs by about 1 eV).", "No lower state came from starting with parallel or opposed spins. The first, coarse run had moments, which died in the relaxation."]}, "run_times": {"relaxation_and_ground_state": ["The learned potential PET-MAD, first guess at the structure, which DFT may not use (10 atoms): 11 s on 4 vCPUs (AMD EPYC).", "r²SCAN single point, 7 runs (10 atoms): from 10 s (144 k-points, light settings) to 65 s (144 k-points, spin-polarised, light settings) on 4 vCPUs, summing to 2.9 min.", "r²SCAN single point, 4 runs (spin-polarised, light settings): from 10 s (10 atoms, 144 k-points) to 15 s (20 atoms, 72 k-points) on 16 vCPUs (AMD EPYC), summing to 50 s.", "r²SCAN relaxation, 2 runs (10 atoms, 160 k-points, spin-polarised, 5 steps): 15 to 16 s each on 16 vCPUs (AMD EPYC).", "r²SCAN single point with band energies (10 atoms, 192 k-points, bands at 172 k-points): 13 s on 16 vCPUs (AMD EPYC).", "r²SCAN single point with density of states (10 atoms, 90 k-points, 720-point k-mesh for the density of states): 8 s on 16 vCPUs (AMD EPYC).", "r²SCAN+SOC single point with density of states (10 atoms, 90 k-points, 720-point k-mesh for the density of states): 28 s on 16 vCPUs (AMD EPYC).", "Together these used 47 vCPU-minutes."]}}